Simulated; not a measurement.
{"formula": "Sr4Al6CrO16", "space_group": "I-4m2", "property": "phonon spectrum", "method": {"name": "harmonic phonons by finite displacements in r²SCAN", "program": "Our DFT code for the forces and phonopy 4.13 for the interpolation, with our own scripts for the force constants and sums", "known_error": "In our tests of r²SCAN, 11 of 136 crystals with a measured structure had an imaginary mode, and in 7 crystals whose lowest mode was at 20i to 73i cm⁻¹, VASP's lay within 9 cm⁻¹ of it."}, "notes": ["The force constants are from frozen waves at 4 distinct wavevectors, on a superlattice that is at least 16 Å across.", "The LO–TO splitting is from Born charges and ε∞ found by perturbation theory in our DFT code with r²SCAN.", "The optical frequencies at Γ are without the shift of the longitudinal modes.", "The zone's boundary is listed only where a wave doubles the cell.", "The dispersion's lines are in the reciprocal axes of the conventional cell, and run from Γ up to the wave that doubles the primitive cell. A point with * is interpolated, which is least sure for the lowest branches, and can make a real mode imaginary. At ζ = 0 the longitudinal modes have their shift for that direction.", "A negative frequency is an imaginary one.", "Wavevectors q are in the reciprocal axes of the conventional cell.", "The remaining notes are on the crystal's structure and ground state.", "In a chromate or an alkali metal's vanadate, the gap in r²SCAN can be too wide, as four were by 15 to 23% in our tests."], "caution": "Some of these results are doubtful; see the notes after them.", "structure": {"cell": {"a": 9.402, "c": 9.552}, "sites": [["Sr", "8g", 0.2435, 0.2435, 0], ["Al", "2a", 0, 0, 0], ["Al", "2b", 0, 0, 0.5], ["Al", "8i", 0.2485, 0, 0.2532], ["Cr", "2c", 0, 0.5, 0.25], ["O", "8h", 0.3388, 0.8388, 0.25], ["O", "8i", 0.1553, 0, 0.0966], ["O", "8i", 0.1635, 0, 0.4145], ["O", "8i", 0.3572, 0, 0.8507]], "relaxed_in": "r²SCAN", "starting_structure": "a calculated one from the Materials Project"}, "values": {"has_imaginary_modes": true, "most_imaginary_frequency_cm-1": -67, "most_imaginary_at": "Γ", "highest_frequency_cm-1": 1004, "optical_frequencies_at_gamma_cm-1": [-67, -32, -32, 36, 54, 79, 79, 83, 83, 93, 120, 128, 132, 133, 133, 135, 146, 146, 151, 153, 153, 159, 160, 173, 173, 184, 230, 230, 240, 298, 298, 302, 338, 344, 345, 345, 374, 374, 375, 378, 378, 378, 381, 381, 382, 387, 388, 399, 399, 406, 413, 480, 483, 514, 514, 518, 613, 613, 622, 682, 684, 684, 853, 882, 887, 897, 897, 899, 899, 909, 935, 941, 941, 953, 959, 985, 985, 989], "highest_longitudinal_frequency_at_gamma_cm-1": 992, "frequencies_at_zone_boundary_cm-1": {"q = (1/2, 0, 1/2)": [-53, -13, -9, 45, 58, 63, 66, 76, 79, 80, 86, 93, 102, 107, 117, 131, 136, 140, 146, 155, 158, 161, 167, 171, 176, 215, 219, 221, 224, 234, 242, 252, 259, 277, 287, 306, 311, 317, 325, 341, 347, 365, 373, 378, 384, 384, 387, 391, 396, 397, 403, 407, 410, 415, 458, 472, 545, 566, 583, 592, 605, 607, 666, 685, 692, 868, 882, 888, 890, 898, 898, 899, 935, 940, 941, 948, 964, 979, 987, 990, 991], "q = (1/2, 1/2, 0)": [-48, -41, 22, 50, 61, 63, 67, 72, 77, 80, 84, 98, 106, 109, 116, 119, 140, 143, 145, 156, 159, 161, 163, 170, 177, 209, 221, 228, 229, 230, 248, 248, 259, 272, 282, 307, 309, 320, 322, 343, 348, 365, 373, 381, 385, 388, 389, 389, 390, 397, 399, 407, 412, 417, 456, 473, 547, 563, 583, 589, 601, 615, 668, 686, 689, 871, 879, 882, 891, 895, 897, 912, 935, 939, 940, 946, 969, 977, 979, 990, 994], "q = (0, 0, 1)": [-21, -21, 16, 52, 62, 62, 75, 82, 82, 91, 99, 99, 109, 122, 122, 124, 157, 166, 166, 166, 170, 193, 193, 197, 226, 226, 235, 237, 237, 240, 240, 246, 249, 249, 267, 305, 308, 308, 308, 309, 341, 347, 347, 349, 352, 380, 386, 387, 387, 396, 406, 408, 408, 427, 428, 555, 568, 568, 571, 599, 599, 609, 668, 671, 671, 882, 895, 897, 897, 898, 898, 900, 935, 936, 941, 941, 941, 955, 998, 998, 1004]}, "dispersion_cm-1": {"(ζ, 0, 0)": {"ζ = 0": [-67, -32, 0, 0, 0, 36, 37, 54, 79, 79, 83, 84, 93, 120, 128, 132, 133, 135, 138, 146, 146, 151, 153, 153, 159, 160, 173, 185, 200, 230, 230, 240, 298, 298, 302, 338, 344, 345, 345, 374, 375, 376, 378, 378, 381, 381, 382, 387, 388, 397, 399, 406, 413, 429, 480, 483, 515, 515, 518, 613, 622, 630, 682, 684, 684, 853, 882, 887, 897, 897, 899, 909, 935, 940, 941, 953, 959, 980, 985, 985, 989], "ζ = 1/2*": [-53, -16, 26, 47, 52, 58, 64, 77, 82, 88, 97, 104, 110, 113, 122, 123, 129, 148, 150, 158, 158, 168, 170, 173, 180, 185, 190, 197, 209, 232, 241, 265, 280, 283, 289, 307, 309, 338, 346, 351, 353, 355, 356, 370, 381, 385, 386, 390, 392, 397, 402, 405, 414, 415, 419, 521, 543, 546, 571, 606, 609, 616, 674, 677, 680, 867, 882, 891, 895, 898, 898, 909, 935, 939, 941, 945, 952, 974, 989, 991, 996], "ζ = 1": [-21, -21, 16, 52, 62, 62, 75, 82, 82, 91, 99, 99, 109, 122, 122, 124, 157, 166, 166, 166, 170, 193, 193, 197, 226, 226, 235, 237, 237, 240, 240, 246, 249, 249, 267, 305, 308, 308, 308, 309, 341, 347, 347, 349, 352, 380, 386, 387, 387, 396, 406, 408, 408, 427, 428, 555, 568, 568, 571, 599, 599, 609, 668, 671, 671, 882, 895, 897, 897, 898, 898, 900, 935, 936, 941, 941, 941, 955, 998, 998, 1004]}, "(ζ, ζ, 0)": {"ζ = 0": [-67, -32, 0, 0, 0, 36, 37, 54, 79, 79, 83, 84, 93, 120, 128, 132, 133, 135, 138, 146, 146, 151, 153, 153, 159, 160, 173, 185, 200, 230, 230, 240, 298, 298, 302, 338, 344, 345, 345, 374, 375, 376, 378, 378, 381, 381, 382, 387, 388, 397, 399, 406, 413, 429, 480, 483, 515, 515, 518, 613, 622, 630, 682, 684, 684, 853, 882, 887, 897, 897, 899, 909, 935, 940, 941, 953, 959, 980, 985, 985, 989], "ζ = 1/4*": [-60, -35, 21, 38, 49, 52, 61, 61, 78, 81, 84, 94, 112, 116, 120, 125, 131, 137, 143, 143, 150, 158, 163, 164, 174, 176, 183, 196, 205, 230, 241, 249, 285, 288, 297, 317, 328, 341, 346, 346, 366, 368, 376, 378, 380, 380, 387, 392, 394, 395, 402, 406, 411, 419, 461, 476, 533, 538, 552, 605, 619, 619, 676, 685, 686, 859, 882, 889, 891, 896, 897, 911, 935, 940, 940, 949, 963, 979, 982, 988, 992], "ζ = 1/2": [-48, -41, 22, 50, 61, 63, 67, 72, 77, 80, 84, 98, 106, 109, 116, 119, 140, 143, 145, 156, 159, 161, 163, 170, 177, 209, 221, 228, 229, 230, 248, 248, 259, 272, 282, 307, 309, 320, 322, 343, 348, 365, 373, 381, 385, 388, 389, 389, 390, 397, 399, 407, 412, 417, 456, 473, 547, 563, 583, 589, 601, 615, 668, 686, 689, 871, 879, 882, 891, 895, 897, 912, 935, 939, 940, 946, 969, 977, 979, 990, 994]}, "(0, 0, ζ)": {"ζ = 0": [-67, -32, -32, 0, 0, 0, 54, 58, 79, 79, 83, 83, 95, 120, 128, 132, 133, 133, 135, 146, 146, 151, 153, 153, 160, 173, 173, 184, 194, 230, 230, 240, 298, 298, 302, 338, 344, 345, 345, 374, 374, 375, 378, 378, 381, 381, 382, 387, 388, 399, 399, 406, 412, 429, 480, 484, 514, 514, 518, 613, 613, 637, 682, 684, 684, 855, 882, 892, 897, 897, 899, 899, 935, 941, 941, 953, 953, 985, 985, 989, 992], "ζ = 1/2*": [-48, -17, -17, 46, 46, 59, 73, 81, 81, 84, 100, 100, 101, 121, 121, 125, 134, 147, 153, 153, 153, 169, 174, 174, 190, 190, 192, 193, 204, 230, 230, 273, 281, 281, 294, 305, 311, 342, 347, 348, 348, 356, 356, 369, 381, 388, 388, 388, 391, 396, 404, 404, 413, 413, 422, 519, 543, 543, 578, 606, 606, 614, 675, 677, 677, 870, 882, 892, 898, 898, 899, 899, 935, 941, 941, 944, 951, 976, 990, 990, 997], "ζ = 1": [-21, -21, 16, 52, 62, 62, 75, 82, 82, 91, 99, 99, 109, 122, 122, 124, 157, 166, 166, 166, 170, 193, 193, 197, 226, 226, 235, 237, 237, 240, 240, 246, 249, 249, 267, 305, 308, 308, 308, 309, 341, 347, 347, 349, 352, 380, 386, 387, 387, 396, 406, 408, 408, 427, 428, 555, 568, 568, 571, 599, 599, 609, 668, 671, 671, 882, 895, 897, 897, 898, 898, 900, 935, 936, 941, 941, 941, 955, 998, 998, 1004]}}, "density_of_states": {"bin_width_cm-1": 100, "percent_of_modes": [12, 18, 11, 18, 7, 5, 6, 0, 8, 12, 0], "percent_imaginary": 2.7}, "mean_frequency_cm-1": null, "zero_point_energy_meV_per_atom": null, "vibrational_entropy_J_per_K_mol_atoms": null, "isochoric_heat_capacity_J_per_K_mol_atoms": null}, "ground_state": {"method": "r²SCAN", "program": "our DFT code", "energy_above_hull_meV_per_atom": 8, "magnetic_order": "none"}, "notes_on_the_results": {"notes": ["There are imaginary modes at 4 of the 4 wavevectors that were calculated. The lowest calculated mode is 67i cm⁻¹ at Γ. It has 50% of its kinetic energy on O and 50% on Sr, and moves the atoms mostly perpendicular to c. O moves furthest. So the crystal would distort at 0 K, unless zero-point motion prevents it. Heat can make such a structure stable, which harmonic phonons can't show.", "The sums over the modes don't count as values, since they need every mode to be real. With every imaginary mode, which is 2.7% of all, taken as a real one of the same size, the sums over the zone give a mean frequency of 413 cm⁻¹, a zero-point energy of 76.8 meV per atom, and at 298 K an entropy of 21.4 and a heat capacity of 17.7 J/(K·mol of atoms). The lowest gap in the spectrum runs from 637 to 665 cm⁻¹.", "The remaining notes are on the crystal's structure and ground state.", "The crystal lies 8 meV per atom above another structure of this formula, in space group Pna2_1."]}, "run_times": {"this_property": ["Our DFT code, r²SCAN single point (27 atoms, 32 k-points): 17 s on 4 vCPUs (AMD EPYC).", "Our DFT code, r²SCAN single point, 111 runs: from 10 s (27 atoms, 32 k-points) to 28 s (54 atoms, 16 k-points) on 16 vCPUs, summing to 37 min.", "Our DFT code, r²SCAN DFPT permittivity and Born charges with their ground state (27 atoms, 32 k-points, further k-points of its own for the field's response): 19 s on 16 vCPUs (AMD EPYC).", "phonopy, phonon spectrum and thermal properties from given force constants (27 atoms): 9 s on 4 vCPUs (Intel Xeon).", "phonopy, phonon density of states from given force constants (27 atoms): 2 s on 4 vCPUs (Intel Xeon).", "phonopy, phonon dispersion from given force constants (27 atoms): 2 s on 4 vCPUs (Intel Xeon).", "Together these used 10 vCPU-hours."]}}